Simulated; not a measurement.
{"formula": "WNi9Si2", "space_group": "P4/mmm", "property": "optical response and colour of a metal", "method": {"name": "r²SCAN", "program": "dft", "known_error": "In our tests on 21 metals, its reflectance near 633 nm missed the measured one by 4 percentage points in the median, but by 19 to 28 in copper, TiN and AuAl₂, and in an earlier test by 38 in VN."}, "notes": ["The spectrum is that of independent particles, without local fields or spin–orbit coupling. The free electrons' damping isn't calculated, but taken as 0.1 eV. The transitions between bands are smeared by 0.1 eV, and their lifetimes, which would smooth peaks and dips, are left out.", "A reflectance is a flat surface's at normal incidence, and the colour is that of its mirror reflection in daylight. They and ε are means over polarisations. The film is free-standing and has that mean ε, and the sunlight is AM1.5G. The sphere is far smaller than the wavelength, and a value for a range is a mean over photon energy.", "The lowest plasmon is taken as the first energy at which ε₁ rises through zero with an ε₂ under 2, or under 5 if that zero is sharp. The strongest peak of energy loss can lie far higher. Over 8 eV ε₁ often grazes zero, so the plasmon can be many eV wide, and another zero could have counted. Its energy hasn't been tested against measurement."], "structure": {"cell": {"a": 3.521, "c": 10.502}, "sites": [["W", "1a", 0, 0, 0], ["Ni", "1c", 0.5, 0.5, 0], ["Ni", "2e", 0, 0.5, 0.5], ["Ni", "2h", 0.5, 0.5, 0.3358], ["Ni", "4i", 0, 0.5, 0.1724], ["Si", "2g", 0, 0, 0.3419]], "relaxed_in": "r²SCAN", "starting_structure": "a guess, made by putting other elements into a structure that a learned potential had relaxed, and scaling its cell"}, "values": {"unscreened_plasma_energy_of_free_electrons_eV": 2.74, "least_unscreened_plasma_energy_over_polarisations_eV": 1.61, "polarisation_of_plasmon_and_onset": "across c", "lowest_plasmon_eV": 19.33, "interband_onset_eV": null, "reflectance_percent": {"450 nm": 58, "550 nm": 61, "633 nm": 65, "650 nm": 65}, "permittivity_at_633_nm": {"ε1": -6.8, "ε2": 34}, "interband_ε2": {"0.5 eV": 41, "0.75 eV": 51, "1 eV": 45, "1.25 eV": 46, "1.5 eV": 54, "2 eV": 32, "3 eV": 17, "5 eV": 8.4}, "plasmonic_quality_−ε1/ε2_at_633_nm": 0.2, "colour_CIELAB": {"L*": 83, "a*": 2, "b*": 3, "C*": 4}, "sunlight_absorbed_by_an_opaque_piece_percent": 37, "daylight_through_a_10_nm_film_percent": 16, "width_of_hyperbolic_range_eV": 0.0, "absorption_of_a_small_sphere_in_water_um2_per_um3": {"400 to 700 nm": 12, "700 to 1350 nm": 2.8}, "mean_interband_ε2_from_800_to_2500_nm": 48}, "ground_state": {"method": "r²SCAN", "program": "dft", "energy_above_hull_meV_per_atom": 49, "magnetic_order": "none"}, "notes_on_the_results": {"notes": ["The free electrons' plasma energy is 2.74 eV (3.2 across c and 1.6 along c). The plasmon is given for light polarised across c, where the crystal conducts best. That polarisation's ε₁ first rises through zero at 0.52 eV, but with an ε₂ of 45 that is too damped to count as a plasmon. The lowest zero that is sharp, or has little loss, is the plasmon at 19.33 eV.", "Up to 8 eV, the mean ε₂ of the transitions between bands has local peaks of 58 at 0.8 eV and 57 at 1.4 eV. For light polarised across c, the ε₂ of the transitions between bands is already over 1 at 0.3 eV, the lowest energy that is looked at, so no onset is given. A clear window, in which it stays under 1 just above the plasmon, is looked for only where the plasmon lies under 5 eV.", "At 633 nm, by axis, ε is −11 + 35i across c and 0.74 + 32i along c. Depending on the polarisation, it reflects 68% across c and 61% along c, a contrast of 7 points.", "The absorption of a small sphere of it in water has no strong, clear peak between 0.5 and 5 eV, but rises to 59 μm² per μm³ by 5 eV. The sphere's plasmon needs ε₁ near −3.5 and a small ε₂.", "From 1.52 eV to 1.98 eV, ε₁ is negative for one polarisation and positive for another, and that is the widest of several such stretches. But to count as hyperbolic it has to be larger in size than ε₂ in both, and no such range is 0.05 eV wide. Within that stretch it comes nearest at 1.84 eV, where ε is −6.8 + 39i across c and 2.3 + 32i along c."]}, "run_times": {"this_property": ["r²SCAN single point with independent-particle optics (12 atoms, 432 k-points, 189 bands, k·p interpolation between the k-points): 2.0 min on 4 vCPUs (AMD EPYC)."]}}